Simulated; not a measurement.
{"material": "amorphous Ga₀.₈Hf₀.₂O₁.₆ on Ge", "family": "amorphous insulators on silicon, germanium and other cubic channels", "design": {"channel": "Ge", "host": "Ga", "guest": "Hf", "share": 0.2, "nitrogen": 0}, "what": "one periodic stack of amorphous Ga₀.₈Hf₀.₂O₁.₆ and Ge(001), with two interfaces", "formula": "Ga44Hf11Ge88O104", "method": "A stack is periodic, with two abrupt interfaces on Ge(001), and has no native oxide, interlayer, hydrogen or fixed charge. The insulator has just enough extra anions to take the electrons of the faces' cut bonds. The insulator was melted and quenched between the faces by the learned potential PET-MAD, with every mass set to 25 u, under restraints that keep the channel whole, its back bonds free of anions, the anions apart and the film unpolarised. Then r²SCAN relaxed it for up to about eight steps at one k-point, with the channel's inner planes held, and lined up the two sides by the potentials at their atoms. The insulator's edges are medians over 6 cells of the glass alone, which PET-MAD quenched and r²SCAN relaxed. They are from PBE0 with 1/ε∞ of exact exchange, in one snapshot of PET-MAD's zero-point and 300 K vibrations. The channel's edges are HSE06's at r²SCAN's lattice, with the valence edge raised as spin–orbit coupling raises r²SCAN's. The code is our DFT code, but for the channel's lattice and spin–orbit shift and the glass's ε∞, which are VASP's.", "check_against_measurements": {"summary": "This method failed its check, against internal photoemission from one group on 12 channels and photoemission from seven groups on silicon. Between channels, a change in the insulator's conduction edge over the channel's valence edge was 0.68 eV off (root mean square), where 0.5 was allowed and predicting no change gives 0.70. A change of insulator was 0.69 eV off for electrons, against 0.64, and 0.87 for holes, against 0.92. Without silica, both were about twice as far off as predicting no change. Against internal photoemission, the conduction edges of insulators other than silica lay 0.5 eV too low on silicon, on average, and 0.5 eV too high on germanium. Barriers for holes were 0.7 eV too high on average, and Al₂O₃'s and HfO₂'s on silicon 0.9 to 2.3 eV too high. Nine of the alloy channels weren't compared, SiGe among them. The channel's gap, which the barrier for electrons subtracts, is unchecked, as are the density, the permittivity and the bonds.", "properties": {}}, "caveats": ["The potential feels no long-range field, and it sets where the ions near the interface end up, and so the interface's dipole. Melting eight pairs again in r²SCAN moved their mean barriers by up to 0.7 eV, and the standard errors leave that out.", "A stack has a gap if r²SCAN gives it over 0.3 eV at its one k-point. The others are averaged in, and the mean is unsound if they are the majority.", "By our own rule, a cell is partly crystallised if its cations' strongest Bragg peak is over half a perfect crystal's. Glassy ones have 0.15 to 0.4 of it, and some lie between.", "The hybrid's gaps of these glasses can miss those of real films by about 2 eV either way. Silica's is 9.9 eV against a measured 8.9 (Afanas'ev and Stesmans, 2000)."], "this_stack": {"electron_barrier_ev": 0.688, "hole_barrier_ev": 3.77, "r2scan_gap_at_one_k_point_ev": 0.791}, "mean_of_all_stacks": {"electron_barrier_ev": 0.815, "hole_barrier_ev": 3.643, "percent_with_a_gap": 90.0}, "partly_crystallised": false, "strongest_bragg_peak_of_the_cations": 0.176, "mean_atom_of_the_channel_faces": {"bonds_to_insulator_anions": 2.062, "bonds_to_insulator_cations": 0.062, "bonds_along_the_face": 0.0, "share_with_under_four_bonds": 0.0}, "largest_force_left_ev_angstrom": 0.075, "quench_ps": 15.0, "structure_from_learned_potential": {"lattice_angstrom": [[11.361, 0.0, 0.0], [0.0, 11.361, 0.0], [0.0, 0.0, 31.481]], "sites_fractional": [["Ge", 0.0118, 0.0366, 0.4714], ["Ge", 0.29, 0.295, 0.4609], ["Ge", 0.0032, 0.5012, 0.4504], ["Ge", 0.2703, 0.7712, 0.4471], ["Ge", 0.4892, 0.9869, 0.4478], ["Ge", 0.7765, 0.2702, 0.4519], ["Ge", 0.4928, 0.5002, 0.4423], ["Ge", 0.7108, 0.6914, 0.4497], ["Ge", 0.1323, 0.373, 0.4093], ["Ge", 0.371, 0.1327, 0.4101], ["Ge", 0.1102, 0.8854, 0.4131], ["Ge", 0.3703, 0.6295, 0.401], ["Ge", 0.625, 0.3672, 0.4056], ["Ge", 0.8887, 0.1238, 0.4097], ["Ge", 0.6304, 0.8661, 0.4084], ["Ge", 0.8698, 0.6136, 0.4045], ["Ge", 0.0054, 0.2503, 0.3626], ["Ge", 0.2427, 0.0019, 0.3647], ["Ge", 0.9978, 0.7519, 0.3639], ["Ge", 0.2462, 0.4981, 0.3608], ["Ge", 0.4971, 0.2456, 0.3618], ["Ge", 0.7553, 0.9987, 0.3645], ["Ge", 0.5034, 0.7532, 0.3601], ["Ge", 0.7468, 0.4934, 0.3598], ["Ge", 0.125, 0.125, 0.3158], ["Ge", 0.375, 0.375, 0.3158], ["Ge", 0.125, 0.625, 0.3158], ["Ge", 0.375, 0.875, 0.3158], ["Ge", 0.625, 0.125, 0.3158], ["Ge", 0.875, 0.375, 0.3158], ["Ge", 0.625, 0.625, 0.3158], ["Ge", 0.875, 0.875, 0.3158], ["Ge", 0.0, 0.0, 0.2707], ["Ge", 0.25, 0.25, 0.2707], ["Ge", 0.0, 0.5, 0.2707], ["Ge", 0.25, 0.75, 0.2707], ["Ge", 0.5, 0.0, 0.2707], ["Ge", 0.75, 0.25, 0.2707], ["Ge", 0.5, 0.5, 0.2707], ["Ge", 0.75, 0.75, 0.2707], ["Ge", 0.125, 0.375, 0.2255], ["Ge", 0.375, 0.125, 0.2255], ["Ge", 0.125, 0.875, 0.2255], ["Ge", 0.375, 0.625, 0.2255], ["Ge", 0.625, 0.375, 0.2255], ["Ge", 0.875, 0.125, 0.2255], ["Ge", 0.625, 0.875, 0.2255], ["Ge", 0.875, 0.625, 0.2255], ["Ge", 0.0, 0.25, 0.1804], ["Ge", 0.25, 0.0, 0.1804], ["Ge", 0.0, 0.75, 0.1804], ["Ge", 0.25, 0.5, 0.1804], ["Ge", 0.5, 0.25, 0.1804], ["Ge", 0.75, 0.0, 0.1804], ["Ge", 0.5, 0.75, 0.1804], ["Ge", 0.75, 0.5, 0.1804], ["Ge", 0.125, 0.125, 0.1353], ["Ge", 0.375, 0.375, 0.1353], ["Ge", 0.125, 0.625, 0.1353], ["Ge", 0.375, 0.875, 0.1353], ["Ge", 0.625, 0.125, 0.1353], ["Ge", 0.875, 0.375, 0.1353], ["Ge", 0.625, 0.625, 0.1353], ["Ge", 0.875, 0.875, 0.1353], ["Ge", 0.0045, 0.9968, 0.0897], ["Ge", 0.2459, 0.2544, 0.0916], ["Ge", 0.9986, 0.5046, 0.0882], ["Ge", 0.2536, 0.7483, 0.089], ["Ge", 0.5012, 0.0013, 0.0876], ["Ge", 0.7507, 0.2468, 0.088], ["Ge", 0.5047, 0.5013, 0.0889], ["Ge", 0.7557, 0.7446, 0.0893], ["Ge", 0.1307, 0.3837, 0.0462], ["Ge", 0.37, 0.1376, 0.046], ["Ge", 0.1415, 0.8832, 0.0443], ["Ge", 0.3833, 0.6296, 0.0433], ["Ge", 0.6343, 0.3816, 0.0425], ["Ge", 0.8781, 0.1175, 0.0444], ["Ge", 0.6296, 0.8638, 0.0446], ["Ge", 0.8801, 0.6274, 0.0388], ["Ge", 0.0077, 0.2507, 0.0057], ["Ge", 0.2848, 0.9926, 0.9969], ["Ge", 0.0013, 0.7786, 0.9982], ["Ge", 0.2691, 0.4946, 0.9995], ["Ge", 0.4723, 0.2867, 0.0035], ["Ge", 0.7679, 0.9732, 0.9988], ["Ge", 0.5279, 0.726, 0.9943], ["Ge", 0.7415, 0.5144, 0.9908], ["Hf", 0.2006, 0.6917, 0.9084], ["O", 0.6396, 0.3409, 0.7199], ["Ga", 0.5342, 0.0091, 0.8459], ["O", 0.9116, 0.1645, 0.5758], ["O", 0.61, 0.8578, 0.5517], ["Hf", 0.1913, 0.6471, 0.6147], ["O", 0.2441, 0.2682, 0.517], ["O", 0.2134, 0.1064, 0.5948], ["O", 0.0795, 0.8269, 0.8692], ["Ga", 0.3815, 0.4596, 0.8783], ["O", 0.5464, 0.5184, 0.649], ["Ga", 0.7651, 0.831, 0.6824], ["Ga", 0.4901, 0.7228, 0.8796], ["O", 0.5944, 0.3546, 0.5916], ["Ga", 0.5322, 0.9463, 0.9457], ["Ga", 0.2587, 0.2613, 0.7421], ["O", 0.9631, 0.3114, 0.6651], ["Ga", 0.0053, 0.2563, 0.7879], ["Hf", 0.9407, 0.8719, 0.9063], ["O", 0.6444, 0.3644, 0.8174], ["Ga", 0.6662, 0.0307, 0.7415], ["O", 0.5866, 0.8557, 0.8622], ["Ga", 0.1354, 0.6103, 0.5158], ["O", 0.2499, 0.8127, 0.6054], ["Ga", 0.8798, 0.1021, 0.6293], ["O", 0.9841, 0.565, 0.7207], ["O", 0.6648, 0.1027, 0.8662], ["O", 0.5508, 0.0529, 0.493], ["O", 0.1367, 0.9359, 0.7043], ["Ga", 0.2809, 0.2105, 0.8432], ["O", 0.0406, 0.7936, 0.6395], ["O", 0.4656, 0.2617, 0.6558], ["O", 0.817, 0.4915, 0.8482], ["Ga", 0.8721, 0.6725, 0.7599], ["O", 0.7332, 0.2966, 0.8998], ["O", 0.8497, 0.427, 0.5808], ["O", 0.0141, 0.322, 0.8996], ["O", 0.6332, 0.9846, 0.7956], ["O", 0.0693, 0.9429, 0.579], ["O", 0.1997, 0.2068, 0.7932], ["O", 0.3778, 0.9897, 0.8281], ["O", 0.1945, 0.6955, 0.6872], ["Hf", 0.1608, 0.9621, 0.6367], ["O", 0.2516, 0.7373, 0.5033], ["O", 0.4088, 0.4602, 0.8182], ["O", 0.2019, 0.1096, 0.8789], ["O", 0.3952, 0.4089, 0.4744], ["Ga", 0.2249, 0.3803, 0.5621], ["Hf", 0.8051, 0.2844, 0.7012], ["O", 0.0322, 0.4726, 0.5087], ["O", 0.6839, 0.0005, 0.9526], ["O", 0.7831, 0.1272, 0.727], ["Ga", 0.1489, 0.1397, 0.541], ["O", 0.7698, 0.4453, 0.663], ["O", 0.0388, 0.5636, 0.6342], ["O", 0.3355, 0.3188, 0.5969], ["O", 0.4392, 0.7199, 0.8147], ["O", 0.3418, 0.9981, 0.6529], ["Ga", 0.4135, 0.5887, 0.7835], ["O", 0.6474, 0.8869, 0.7158], ["O", 0.8179, 0.7975, 0.5806], ["Ga", 0.782, 0.4228, 0.7955], ["Hf", 0.474, 0.9126, 0.6839], ["O", 0.0265, 0.1622, 0.7377], ["O", 0.3639, 0.951, 0.5457], ["Ga", 0.0857, 0.2201, 0.6845], ["O", 0.7751, 0.2318, 0.5087], ["Hf", 0.22, 0.8731, 0.5435], ["Ga", 0.8687, 0.3564, 0.925], ["O", 0.8934, 0.9789, 0.5023], ["Hf", 0.9322, 0.331, 0.5315], ["Ga", 0.03, 0.0034, 0.7408], ["O", 0.9729, 0.9219, 0.7829], ["O", 0.2088, 0.5798, 0.959], ["O", 0.6981, 0.6793, 0.6744], ["O", 0.5362, 0.2071, 0.9617], ["O", 0.7844, 0.7054, 0.4982], ["O", 0.0264, 0.0826, 0.6551], ["Ga", 0.1049, 0.4225, 0.8666], ["Hf", 0.5686, 0.2171, 0.9013], ["O", 0.0618, 0.7677, 0.9462], ["O", 0.8476, 0.7333, 0.8976], ["O", 0.7467, 0.1962, 0.6445], ["O", 0.1317, 0.5778, 0.8701], ["Ga", 0.4433, 0.4083, 0.6261], ["O", 0.8943, 0.3329, 0.9811], ["O", 0.7785, 0.4938, 0.9353], ["Ga", 0.5697, 0.6895, 0.6351], ["O", 0.4928, 0.1081, 0.5925], ["Hf", 0.108, 0.5185, 0.7615], ["Ga", 0.6695, 0.4524, 0.8812], ["Ga", 0.0752, 0.1612, 0.9138], ["O", 0.0236, 0.1885, 0.5043], ["O", 0.0115, 0.6637, 0.7918], ["O", 0.6148, 0.6015, 0.9821], ["Ga", 0.3019, 0.9786, 0.8932], ["O", 0.8392, 0.9372, 0.8556], ["Ga", 0.7021, 0.7233, 0.5458], ["Ga", 0.0093, 0.6781, 0.6801], ["O", 0.3716, 0.6098, 0.8954], ["O", 0.4879, 0.5623, 0.7313], ["O", 0.6205, 0.6095, 0.8704], ["O", 0.0815, 0.7118, 0.5588], ["Ga", 0.7037, 0.467, 0.6075], ["O", 0.3218, 0.8186, 0.887], ["O", 0.6465, 0.6182, 0.5864], ["O", 0.2035, 0.8194, 0.7851], ["Ga", 0.8328, 0.0997, 0.8619], ["O", 0.8787, 0.3445, 0.7582], ["Ga", 0.9735, 0.4199, 0.6211], ["Ga", 0.5154, 0.9962, 0.5461], ["Ga", 0.5155, 0.2373, 0.7092], ["Ga", 0.3541, 0.6072, 0.6945], ["O", 0.2301, 0.542, 0.5606], ["Ga", 0.0575, 0.8103, 0.8122], ["O", 0.8899, 0.8837, 0.9755], ["O", 0.1505, 0.008, 0.5034], ["O", 0.698, 0.0643, 0.5714], ["O", 0.3145, 0.5306, 0.6437], ["O", 0.4622, 0.0411, 0.9038], ["O", 0.4313, 0.9346, 0.9921], ["O", 0.3795, 0.8612, 0.737], ["Ga", 0.974, 0.8115, 0.5854], ["O", 0.5924, 0.597, 0.4701], ["O", 0.2724, 0.589, 0.7522], ["O", 0.9102, 0.1967, 0.8276], ["O", 0.0643, 0.4044, 0.8095], ["O", 0.8765, 0.3846, 0.469], ["O", 0.944, 0.0673, 0.9074], ["Ga", 0.3602, 0.8538, 0.7989], ["O", 0.4373, 0.7342, 0.6689], ["O", 0.3698, 0.3866, 0.9782], ["O", 0.386, 0.8746, 0.4597], ["O", 0.4192, 0.2863, 0.7531], ["O", 0.1478, 0.3744, 0.7285], ["Hf", 0.6526, 0.5261, 0.7047], ["Ga", 0.3555, 0.1576, 0.6231], ["O", 0.5895, 0.8599, 0.6349], ["Ga", 0.2238, 0.8145, 0.7267], ["O", 0.2258, 0.9814, 0.9462], ["O", 0.7565, 0.5506, 0.7563], ["O", 0.8137, 0.9505, 0.6429], ["O", 0.4478, 0.2141, 0.844], ["O", 0.528, 0.0777, 0.7128], ["Ga", 0.4954, 0.3275, 0.8039], ["Ga", 0.7771, 0.6496, 0.8576], ["O", 0.5237, 0.7814, 0.9401], ["O", 0.1086, 0.6227, 0.4583], ["O", 0.8943, 0.7719, 0.7118], ["O", 0.2555, 0.3539, 0.8741], ["Ga", 0.8211, 0.0902, 0.534], ["O", 0.2437, 0.1954, 0.6875], ["O", 0.1059, 0.185, 0.9697], ["Ga", 0.6248, 0.1979, 0.6041], ["Ga", 0.7182, 0.8724, 0.8258], ["Ga", 0.7057, 0.9149, 0.598], ["O", 0.071, 0.3451, 0.5788], ["O", 0.7787, 0.7349, 0.806], ["O", 0.5202, 0.3902, 0.8962]]}, "structure_after_r2scan": {"lattice_angstrom": [[11.361, 0.0, 0.0], [0.0, 11.361, 0.0], [0.0, 0.0, 31.481]], "sites_fractional": [["Ge", 0.0046, 0.0053, 0.464], ["Ge", 0.2854, 0.2954, 0.4597], ["Ge", 0.9991, 0.5018, 0.4488], ["Ge", 0.271, 0.767, 0.4467], ["Ge", 0.4845, 0.9846, 0.4463], ["Ge", 0.7745, 0.2691, 0.4509], ["Ge", 0.4914, 0.4974, 0.4417], ["Ge", 0.7054, 0.6926, 0.449], ["Ge", 0.1297, 0.3741, 0.4095], ["Ge", 0.3686, 0.1322, 0.4102], ["Ge", 0.1121, 0.872, 0.4111], ["Ge", 0.3704, 0.627, 0.4009], ["Ge", 0.6228, 0.3638, 0.4055], ["Ge", 0.89, 0.1253, 0.4098], ["Ge", 0.6281, 0.8676, 0.4082], ["Ge", 0.8635, 0.6131, 0.4047], ["Ge", 0.0058, 0.251, 0.3619], ["Ge", 0.2405, 0.0014, 0.3643], ["Ge", 0.9932, 0.747, 0.3626], ["Ge", 0.2452, 0.4971, 0.3602], ["Ge", 0.4948, 0.2441, 0.3609], ["Ge", 0.7555, 0.9987, 0.3639], ["Ge", 0.5026, 0.7526, 0.3597], ["Ge", 0.7446, 0.491, 0.3593], ["Ge", 0.125, 0.125, 0.3158], ["Ge", 0.375, 0.375, 0.3158], ["Ge", 0.125, 0.625, 0.3158], ["Ge", 0.375, 0.875, 0.3158], ["Ge", 0.625, 0.125, 0.3158], ["Ge", 0.875, 0.375, 0.3158], ["Ge", 0.625, 0.625, 0.3158], ["Ge", 0.875, 0.875, 0.3158], ["Ge", 0.0, 0.0, 0.2707], ["Ge", 0.25, 0.25, 0.2707], ["Ge", 0.0, 0.5, 0.2707], ["Ge", 0.25, 0.75, 0.2707], ["Ge", 0.5, 0.0, 0.2707], ["Ge", 0.75, 0.25, 0.2707], ["Ge", 0.5, 0.5, 0.2707], ["Ge", 0.75, 0.75, 0.2707], ["Ge", 0.125, 0.375, 0.2255], ["Ge", 0.375, 0.125, 0.2255], ["Ge", 0.125, 0.875, 0.2255], ["Ge", 0.375, 0.625, 0.2255], ["Ge", 0.625, 0.375, 0.2255], ["Ge", 0.875, 0.125, 0.2255], ["Ge", 0.625, 0.875, 0.2255], ["Ge", 0.875, 0.625, 0.2255], ["Ge", 0.0, 0.25, 0.1804], ["Ge", 0.25, 0.0, 0.1804], ["Ge", 0.0, 0.75, 0.1804], ["Ge", 0.25, 0.5, 0.1804], ["Ge", 0.5, 0.25, 0.1804], ["Ge", 0.75, 0.0, 0.1804], ["Ge", 0.5, 0.75, 0.1804], ["Ge", 0.75, 0.5, 0.1804], ["Ge", 0.125, 0.125, 0.1353], ["Ge", 0.375, 0.375, 0.1353], ["Ge", 0.125, 0.625, 0.1353], ["Ge", 0.375, 0.875, 0.1353], ["Ge", 0.625, 0.125, 0.1353], ["Ge", 0.875, 0.375, 0.1353], ["Ge", 0.625, 0.625, 0.1353], ["Ge", 0.875, 0.875, 0.1353], ["Ge", 0.0024, 0.9976, 0.0901], ["Ge", 0.2445, 0.2558, 0.0917], ["Ge", 0.998, 0.5046, 0.0887], ["Ge", 0.2513, 0.7495, 0.0895], ["Ge", 0.4986, 0.0028, 0.0879], ["Ge", 0.7496, 0.2474, 0.0884], ["Ge", 0.5036, 0.5023, 0.089], ["Ge", 0.7539, 0.7463, 0.0896], ["Ge", 0.1277, 0.3837, 0.0456], ["Ge", 0.3672, 0.1384, 0.0456], ["Ge", 0.1372, 0.8831, 0.044], ["Ge", 0.3804, 0.6309, 0.0436], ["Ge", 0.6296, 0.379, 0.0424], ["Ge", 0.8752, 0.1172, 0.0444], ["Ge", 0.626, 0.8661, 0.0452], ["Ge", 0.8788, 0.6293, 0.0393], ["Ge", 0.0037, 0.25, 0.0062], ["Ge", 0.278, 0.9936, 0.9975], ["Ge", 0.9951, 0.7807, 0.9987], ["Ge", 0.2664, 0.497, 0.0003], ["Ge", 0.4672, 0.2872, 0.0028], ["Ge", 0.763, 0.9734, 0.9996], ["Ge", 0.5237, 0.7302, 0.9953], ["Ge", 0.7346, 0.5192, 0.9947], ["Hf", 0.1925, 0.6929, 0.9087], ["O", 0.6249, 0.3388, 0.715], ["Ga", 0.5261, 0.0097, 0.8457], ["O", 0.9036, 0.1581, 0.5763], ["O", 0.5946, 0.8542, 0.5505], ["Hf", 0.1781, 0.6477, 0.6137], ["O", 0.2351, 0.2686, 0.515], ["O", 0.1996, 0.108, 0.5928], ["O", 0.0709, 0.8306, 0.869], ["Ga", 0.3738, 0.4621, 0.8763], ["O", 0.5337, 0.5165, 0.6474], ["Ga", 0.7503, 0.8292, 0.6818], ["Ga", 0.4788, 0.7283, 0.8805], ["O", 0.5846, 0.3512, 0.5916], ["Ga", 0.5265, 0.9501, 0.9466], ["Ga", 0.2425, 0.2608, 0.7416], ["O", 0.9509, 0.3116, 0.6648], ["Ga", 0.9926, 0.2592, 0.7872], ["Hf", 0.9306, 0.8696, 0.9061], ["O", 0.6365, 0.3269, 0.8078], ["Ga", 0.6533, 0.0314, 0.7401], ["O", 0.5782, 0.857, 0.861], ["Ga", 0.1272, 0.612, 0.5146], ["O", 0.2382, 0.8128, 0.6039], ["Ga", 0.8653, 0.0968, 0.6283], ["O", 0.9728, 0.5678, 0.7212], ["O", 0.6577, 0.1036, 0.8665], ["O", 0.5421, 0.0525, 0.492], ["O", 0.1254, 0.9347, 0.7032], ["Ga", 0.2678, 0.213, 0.8429], ["O", 0.0285, 0.7934, 0.6381], ["O", 0.4413, 0.2617, 0.6552], ["O", 0.7886, 0.4898, 0.8478], ["Ga", 0.8598, 0.6687, 0.7588], ["O", 0.7219, 0.3023, 0.902], ["O", 0.8372, 0.4281, 0.5811], ["O", 0.0051, 0.3234, 0.9006], ["O", 0.6244, 0.9883, 0.7949], ["O", 0.0576, 0.9427, 0.5776], ["O", 0.1841, 0.2097, 0.7934], ["O", 0.3698, 0.9908, 0.8276], ["O", 0.1825, 0.6964, 0.6864], ["Hf", 0.1493, 0.9621, 0.6352], ["O", 0.2451, 0.7377, 0.5032], ["O", 0.4073, 0.4626, 0.8169], ["O", 0.1936, 0.1115, 0.8794], ["O", 0.3897, 0.4096, 0.4734], ["Ga", 0.2121, 0.381, 0.5602], ["Hf", 0.7923, 0.2825, 0.7002], ["O", 0.0232, 0.4772, 0.5075], ["O", 0.6788, 0.0016, 0.9535], ["O", 0.7734, 0.1233, 0.7247], ["Ga", 0.134, 0.1406, 0.5382], ["O", 0.7599, 0.4472, 0.6623], ["O", 0.0257, 0.5652, 0.6343], ["O", 0.3258, 0.319, 0.5934], ["O", 0.4293, 0.7223, 0.8138], ["O", 0.3298, 0.9995, 0.6509], ["Ga", 0.4035, 0.5915, 0.7824], ["O", 0.6325, 0.8867, 0.7149], ["O", 0.8052, 0.7976, 0.5793], ["Ga", 0.7625, 0.416, 0.7954], ["Hf", 0.4613, 0.9131, 0.6825], ["O", 0.0133, 0.1637, 0.7372], ["O", 0.349, 0.9572, 0.5448], ["Ga", 0.0699, 0.2155, 0.6829], ["O", 0.7681, 0.2304, 0.5074], ["Hf", 0.2079, 0.8746, 0.5417], ["Ga", 0.8599, 0.3542, 0.9268], ["O", 0.8866, 0.9724, 0.4995], ["Hf", 0.9223, 0.3374, 0.5302], ["Ga", 0.0173, 0.0047, 0.7387], ["O", 0.9618, 0.9243, 0.7816], ["O", 0.2057, 0.5836, 0.9596], ["O", 0.6826, 0.6789, 0.6736], ["O", 0.5249, 0.2094, 0.9594], ["O", 0.7774, 0.7049, 0.498], ["O", 0.0105, 0.0775, 0.6553], ["Ga", 0.0928, 0.4246, 0.8666], ["Hf", 0.5597, 0.2211, 0.8992], ["O", 0.0524, 0.7667, 0.946], ["O", 0.8414, 0.7303, 0.8945], ["O", 0.7353, 0.1938, 0.6432], ["O", 0.12, 0.5796, 0.8712], ["Ga", 0.4294, 0.406, 0.6252], ["O", 0.8882, 0.3318, 0.9823], ["O", 0.7724, 0.4957, 0.9386], ["Ga", 0.5554, 0.6886, 0.6338], ["O", 0.4863, 0.1062, 0.5906], ["Hf", 0.0967, 0.5222, 0.7624], ["Ga", 0.6612, 0.468, 0.8922], ["Ga", 0.0651, 0.1604, 0.9137], ["O", 0.0117, 0.2021, 0.5073], ["O", 0.9967, 0.6673, 0.7926], ["O", 0.6078, 0.603, 0.9829], ["Ga", 0.2951, 0.9807, 0.8937], ["O", 0.8294, 0.9355, 0.8548], ["Ga", 0.6904, 0.722, 0.5445], ["Ga", 0.9966, 0.6789, 0.6794], ["O", 0.3616, 0.6112, 0.8942], ["O", 0.4732, 0.5603, 0.7296], ["O", 0.6095, 0.6173, 0.8737], ["O", 0.0695, 0.712, 0.5575], ["Ga", 0.6913, 0.4665, 0.6069], ["O", 0.3155, 0.8201, 0.8873], ["O", 0.635, 0.6181, 0.5857], ["O", 0.192, 0.8239, 0.7851], ["Ga", 0.8247, 0.098, 0.8611], ["O", 0.865, 0.3427, 0.7577], ["Ga", 0.9605, 0.4211, 0.6211], ["Ga", 0.5029, 0.9939, 0.5439], ["Ga", 0.4984, 0.2367, 0.7073], ["Ga", 0.34, 0.6071, 0.6934], ["O", 0.2195, 0.5435, 0.5599], ["Ga", 0.0454, 0.8143, 0.812], ["O", 0.8822, 0.8826, 0.9755], ["O", 0.137, 0.0078, 0.5002], ["O", 0.6939, 0.0614, 0.5686], ["O", 0.3008, 0.5294, 0.6429], ["O", 0.4558, 0.0409, 0.9034], ["O", 0.4244, 0.9356, 0.9921], ["O", 0.3673, 0.8624, 0.7358], ["Ga", 0.9615, 0.8114, 0.5838], ["O", 0.5873, 0.5982, 0.4696], ["O", 0.2596, 0.596, 0.7533], ["O", 0.907, 0.1964, 0.829], ["O", 0.0485, 0.4087, 0.8099], ["O", 0.8674, 0.389, 0.4677], ["O", 0.9343, 0.0656, 0.9072], ["Ga", 0.3501, 0.8558, 0.7979], ["O", 0.4241, 0.7336, 0.668], ["O", 0.3662, 0.3892, 0.9783], ["O", 0.3839, 0.8712, 0.46], ["O", 0.4031, 0.2833, 0.752], ["O", 0.1396, 0.3817, 0.7298], ["Hf", 0.639, 0.5245, 0.7035], ["Ga", 0.346, 0.1567, 0.6186], ["O", 0.5747, 0.8594, 0.6333], ["Ga", 0.2118, 0.8142, 0.7266], ["O", 0.2195, 0.9799, 0.9465], ["O", 0.7419, 0.5464, 0.7556], ["O", 0.7971, 0.9474, 0.6424], ["O", 0.4336, 0.2176, 0.8444], ["O", 0.5157, 0.0777, 0.7113], ["Ga", 0.4826, 0.3238, 0.8018], ["Ga", 0.7626, 0.6513, 0.8548], ["O", 0.5183, 0.7845, 0.9406], ["O", 0.1038, 0.6246, 0.4569], ["O", 0.8798, 0.7701, 0.7109], ["O", 0.2454, 0.3591, 0.8722], ["Ga", 0.8229, 0.0895, 0.5315], ["O", 0.2254, 0.193, 0.6884], ["O", 0.0987, 0.1838, 0.9692], ["Ga", 0.6215, 0.1948, 0.5996], ["Ga", 0.7083, 0.8741, 0.8241], ["Ga", 0.6919, 0.9139, 0.5963], ["O", 0.0592, 0.3523, 0.5788], ["O", 0.7617, 0.7346, 0.8034], ["O", 0.513, 0.3957, 0.8952]]}, "definitions": "The barrier for holes is the channel's valence edge less the insulator's, and that for electrons is the insulator's conduction edge less the channel's. By our own rule, the glass's valence edge passes over one filled level for every 20 anions, which in oxides usually puts it 0.2 to 0.7 eV under the highest, and with nitrogen can put it further. Its conduction edge passes over up to as many empty levels that are spread over fewer than ten atoms.", "run_times": ["r²SCAN and HSE06 on the channel's crystal in our DFT code (8 atoms): 44 s on 16 vCPUs (Intel Xeon).", "melt, quench and vibrations of the glass with PET-MAD, 6 runs (117 atoms): 2,492 to 3,789 s each on 4 vCPUs (AMD EPYC).", "r²SCAN relaxation of the glass in our DFT code, 6 runs (117 atoms): 137 to 521 s each on 16 vCPUs (AMD EPYC, Intel Xeon).", "levels of the glass in our DFT code, once with HSE06 and twice with dielectric-dependent PBE0, 6 runs (117 atoms): 489 to 868 s each on 16 vCPUs (AMD EPYC).", "melt and quench of the insulator on the channel with PET-MAD, 10 runs (247 atoms): 598 to 1,613 s each on 16 vCPUs (AMD EPYC, Intel Xeon).", "r²SCAN relaxation of the stack in our DFT code, 10 runs (247 atoms): 286 to 769 s each on 16 vCPUs (Intel Xeon)."]}